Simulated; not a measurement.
{"material": "MgIr₂ on AlN(0001)", "family": "contacts to nitride semiconductors", "design": {"semiconductor": "AlN", "face": "(0001)", "contact": "MgIr2"}, "name": "MgIr₂ on AlN(0001)", "semiconductor": "AlN", "semiconductor_face": "(0001)", "contact": "MgIr2", "contact_structure": "relaxed from COD 7222586", "contact_space_group": "P6_3/mmc", "spin": "none, so any magnetic order is left out", "terminating_element": null, "segregated_element": null, "method": "Periodic cells of alternating semiconductor and contact, each with two interfaces and its own orientation of the contact, which takes the strain. The learned potential PET-MAD chose each cell's endings and arrangement. Our DFT code then relaxed all but the semiconductor's middle in r²SCAN (PAW, 480 eV). A barrier joins r²SCAN's Fermi level to the bulk's HSE06 band edges through the electrostatic potential in that middle, with spin–orbit coupling in the valence edge. It is the named face's, and the interface energy is the mean of that face's and the opposite one's. The interface energy is against the bulk semiconductor and the strained contact, whose strain energy is the learned potential's, at the chemical potentials given, which are in the middle of any range that is left free, and against the pure element for any added atoms. That with no reservoir has each cell at the potentials that favour it least, of those that the two crystals allow. A relaxation has settled once its forces are under 0.12 eV/Å and the next step promises under 0.03 eV, or once they are under 0.35 eV/Å and two steps have gained under 0.03 eV.", "check_against_measurements": {"summary": "This method failed its comparison with measurements on such contacts. Against published electron barriers of 13 contacts on GaN and AlN, it was 1.16 eV off (root mean square), though studies of n-type and p-type layers differ by more than that among themselves. Within one study, the difference between two contacts was 1.00 eV off, which is worse than the 0.42 eV of predicting none. AlGaN₂, BN, most compounds and interface energies are unchecked. That comparison came before the search was made to favour stoichiometric faces, and a rerun of most of its cases was still worse than predicting none. The calculated gaps of GaN and AlN are 3.15 and 5.61 eV, against a measured 3.43 (Liu et al., MRS Proceedings) and 6.02 (Physical Review B 82, 075208, 2010). So these values are this method's, and aren't known to be a real contact's.", "properties": {}}, "notes": ["with one cell, the barrier is that of the arrangement found, and another search could give a different one", "on this polar face the barrier is rough, as the potential's slope in the semiconductor's middle is followed in a straight line to the face", "every interface is clean and at 0 K; the search lets the outer 3 to 4 Å of each crystal mix, which for a reactive metal can take up most or all of the contact, as that may be only 11 Å thick", "the search is short and can miss the lowest arrangement, and the barriers have no image lowering or band bending", "the k-mesh is shifted to leave out the zone's centre, so states at a band's very edge aren't sampled; a negative barrier means that the Fermi level lies in the band, and its size is rough", "VASP supplied the band edges' small steps from the k-mesh to the true extrema, and the spin–orbit shift", "in choosing the cells, any more or less N than a stoichiometric face has was priced at whichever end of the semiconductor's range of chemical potentials favours it least", "the search could add or remove outer atoms, so the element that meets the contact needn't be the one that usually ends this face"], "electron_barrier_eV": 2.76, "hole_barrier_eV": 2.84, "hse06_band_gap_eV": 5.61, "interface_energy_J_per_m2": 1.71, "interface_energy_with_no_reservoir_J_per_m2": 2.17, "values_are": "means over the cells", "cells_without_a_result": 0, "barrier_standard_error_eV": 0.27, "barrier_standard_error_is": "from the 0.27 eV by which such a contact's cells usually scatter", "chemical_potentials_against_the_elements_eV": {"Al": -1.63, "N": -1.63, "Mg": -0.48, "Ir": -0.24}, "cells": [{"contact_face": "(0001)", "contact_strains_percent": [4.2, 4.2], "area_angstrom2": 25.1, "formula": "Al27Ir12Mg9N27", "electron_barrier_eV": 2.76, "hole_barrier_eV": 2.84, "interface_energy_J_per_m2": 1.71, "rough_electron_barrier_at_the_opposite_face_eV": 2.41, "k_mesh": [6, 6, 1], "largest_force_eV_per_angstrom": 0.032, "relaxation_settled": true, "thickest_mixed_layer_angstrom": 0.0, "contact_atoms": 21, "contact_atoms_over_3.6_angstrom_from_the_semiconductors": 15, "structure_from_the_learned_potential": {"lattice_angstrom": [[0.0, 5.38, 0.0], [-4.659, -2.69, 0.0], [-0.691, -2.612, 37.12]], "species": ["Ir", "Ir", "Ir", "Mg", "Ir", "Mg", "Mg", "Mg", "N", "N", "N", "Al", "Al", "Al", "N", "N", "N", "Al", "Al", "Al", "N", "N", "N", "Al", "Al", "Al", "N", "N", "N", "Al", "Al", "Al", "N", "N", "N", "Al", "Al", "Al", "N", "N", "N", "Al", "Al", "Al", "N", "N", "N", "Al", "Al", "Al", "N", "N", "N", "Al", "Al", "Al", "N", "N", "N", "Al", "Al", "Al", "Mg", "Ir", "Ir", "Ir", "Mg", "Ir", "Mg", "Ir", "Ir", "Ir", "Mg", "Ir", "Mg"], "cartesian_positions_angstrom": [[-3.291, 1.207, -16.252], [-0.817, 2.629, -16.255], [-3.265, -1.357, -16.185], [-0.959, 0.046, -14.784], [-2.408, 2.517, -14.116], [-4.153, 0.181, -13.785], [-1.615, 1.025, -11.836], [-3.055, 3.467, -11.745], [-3.05, -0.036, -10.379], [-4.654, -2.624, -10.347], [-1.611, 2.651, -10.274], [-1.498, 4.468, -9.672], [-4.654, -0.849, -9.665], [-3.16, 1.752, -9.636], [-1.544, 4.484, -7.786], [-4.651, -0.887, -7.781], [-3.123, 1.778, -7.767], [-1.556, 2.688, -7.18], [-0.003, 0.006, -7.163], [-3.1, -0.009, -7.158], [-3.104, -0.004, -5.274], [-0.001, 0.001, -5.278], [-1.555, 2.688, -5.287], [-0.002, 1.794, -4.674], [-1.552, 4.48, -4.673], [-3.106, 1.793, -4.675], [0.0, 1.793, -2.781], [-1.553, 4.483, -2.781], [-3.106, 1.793, -2.781], [-3.106, 0.0, -2.193], [0.0, 0.0, -2.193], [-1.553, 2.69, -2.193], [-3.106, 0.0, -0.294], [0.0, 0.0, -0.294], [-1.553, 2.69, -0.294], [0.0, 1.793, 0.294], [-1.553, 4.483, 0.294], [-3.106, 1.793, 0.294], [0.0, 1.793, 2.193], [-1.553, 4.483, 2.193], [-3.106, 1.793, 2.193], [-3.106, 0.0, 2.781], [0.0, 0.0, 2.781], [-1.553, 2.69, 2.781], [-3.106, 0.0, 4.696], [-0.0, 0.0, 4.697], [-1.553, 2.69, 4.674], [-0.01, 1.8, 5.263], [-1.554, 4.473, 5.263], [-3.096, 1.799, 5.263], [-3.086, 1.805, 7.178], [-0.019, 1.807, 7.178], [-1.554, 4.462, 7.177], [0.0, 0.002, 7.699], [-3.106, 0.002, 7.706], [-1.553, 2.692, 7.804], [-4.658, 2.692, 9.579], [-3.105, 0.0, 9.59], [-1.554, 2.691, 9.885], [-3.224, 1.724, 10.272], [-1.552, -0.758, 10.273], [-4.54, -0.962, 10.274], [-1.556, 2.693, 12.052], [-3.866, 1.464, 12.784], [-1.5, -0.078, 12.79], [-4.015, -1.368, 12.797], [-1.639, 2.724, 14.588], [-3.143, 0.01, 14.788], [-0.067, 0.025, 15.388], [-2.356, 3.994, 16.894], [-2.345, 1.428, 16.892], [-0.128, 2.715, 16.885], [-0.044, 0.003, 18.347], [-3.161, 0.024, 18.903], [-1.598, 2.705, 19.426]]}, "structure_relaxed_in_r2scan": {"lattice_angstrom": [[0.0, 5.38, 0.0], [-4.659, -2.69, 0.0], [-0.71, -2.641, 37.273]], "species": ["Ir", "Ir", "Ir", "Mg", "Ir", "Mg", "Mg", "Mg", "N", "N", "N", "Al", "Al", "Al", "N", "N", "N", "Al", "Al", "Al", "N", "N", "N", "Al", "Al", "Al", "N", "N", "N", "Al", "Al", "Al", "N", "N", "N", "Al", "Al", "Al", "N", "N", "N", "Al", "Al", "Al", "N", "N", "N", "Al", "Al", "Al", "N", "N", "N", "Al", "Al", "Al", "N", "N", "N", "Al", "Al", "Al", "Mg", "Ir", "Ir", "Ir", "Mg", "Ir", "Mg", "Ir", "Ir", "Ir", "Mg", "Ir", "Mg"], "cartesian_positions_angstrom": [[-3.23, 1.212, -16.247], [-0.796, 2.604, -16.254], [-3.229, -1.406, -16.176], [-0.967, 0.062, -14.791], [-2.386, 2.516, -14.118], [-4.158, 0.216, -13.816], [-1.62, 1.027, -11.862], [-3.064, 3.468, -11.76], [-3.052, -0.034, -10.333], [-4.653, -2.623, -10.313], [-1.612, 2.654, -10.253], [-1.503, 4.47, -9.67], [-4.657, -0.85, -9.66], [-3.157, 1.755, -9.636], [-1.545, 4.484, -7.766], [-4.654, -0.886, -7.76], [-3.123, 1.781, -7.749], [-1.557, 2.689, -7.182], [-0.004, 0.007, -7.167], [-3.102, -0.007, -7.163], [-3.105, -0.002, -5.267], [-0.002, 0.002, -5.27], [-1.555, 2.69, -5.278], [-0.002, 1.794, -4.68], [-1.553, 4.481, -4.679], [-3.106, 1.794, -4.681], [0.0, 1.793, -2.781], [-1.553, 4.483, -2.781], [-3.106, 1.793, -2.781], [-3.106, 0.0, -2.193], [0.0, 0.0, -2.193], [-1.553, 2.69, -2.193], [-3.106, 0.0, -0.294], [0.0, 0.0, -0.294], [-1.553, 2.69, -0.294], [0.0, 1.793, 0.294], [-1.553, 4.483, 0.294], [-3.106, 1.793, 0.294], [0.0, 1.793, 2.193], [-1.553, 4.483, 2.193], [-3.106, 1.793, 2.193], [-3.106, 0.0, 2.781], [0.0, 0.0, 2.781], [-1.553, 2.69, 2.781], [-3.106, 0.001, 4.686], [-0.001, 0.001, 4.69], [-1.553, 2.69, 4.664], [-0.011, 1.803, 5.273], [-1.556, 4.47, 5.272], [-3.094, 1.799, 5.272], [-3.082, 1.804, 7.17], [-0.022, 1.811, 7.172], [-1.558, 4.458, 7.17], [-0.001, 0.001, 7.704], [-3.106, 0.002, 7.726], [-1.555, 2.692, 7.852], [-4.66, 2.69, 9.554], [-3.106, 0.002, 9.592], [-1.554, 2.691, 9.882], [-3.25, 1.722, 10.306], [-1.544, -0.736, 10.308], [-4.526, -0.983, 10.3], [-1.552, 2.688, 12.078], [-3.857, 1.45, 12.817], [-1.497, -0.079, 12.818], [-3.993, -1.363, 12.804], [-1.626, 2.724, 14.688], [-3.131, 0.004, 14.813], [-0.059, 0.032, 15.484], [-2.352, 4.008, 16.978], [-2.355, 1.398, 16.974], [-0.1, 2.713, 16.967], [-0.028, -0.012, 18.462], [-3.151, 0.016, 19.01], [-1.583, 2.67, 19.512]]}}], "notes_on_the_results": {"notes": ["the search could add or remove atoms at the chemical potentials given, as if from a reservoir, and the interface energy includes what that gained; had the two crystals been their only source, with pure elements left over, the same cells would give 2.17 J/m², or less if those elements reacted in turn"]}, "run_times": ["structure search with the learned potential PET-MAD (75 atoms): 642 s on 16 vCPUs (AMD EPYC).", "r²SCAN relaxation in our DFT code (75 atoms): 140 s on 16 vCPUs (Intel Xeon).", "r²SCAN single point in our DFT code (75 atoms): 141 s on 16 vCPUs (AMD EPYC)."]}